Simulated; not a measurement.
{"film": "amorphous Ga–Zn oxide (Ga:Zn = 5:1)", "defect": "one H in an oxygen vacancy", "method": "Plane-wave PAW DFT in VASP 6.6.1, with the potentials In_d, Ga_d_GW, Zn, O and H, at 450 eV, in a periodic amorphous cell of about 72 metal atoms, made self-consistent at the one k-point (¼, ¼, ¼). Each run begins with a rough one in PBEsol, which in a charged cell gives a BRMIX warning, as it starts from neutral atoms. Every run is a single point at a structure that r²SCAN relaxed in our DFT code, in a cell that a learned potential had quenched. A defect's structure is a minimum from a search about one site. It needn't be the lowest there, nor its charge the stable one. The cell has one defect for about 100 O, and a uniform background cancels any charge. Its O are matched to the perfect film's by the least movement, which also names any vacant site, and a distance from the defect is from the nearest of that site and its H. r²SCAN and LAK are meta-GGAs, and HSE06 is a screened hybrid. A hyperfine coupling, as ESR or ENDOR sees it, is between the cell's one unpaired electron and a nucleus, with the atoms at rest, scalar relativity and no spin–orbit coupling. It has an isotropic (Fermi contact) part and a dipolar one, and its principal values include both. The core's polarisation is included for O, and left out for the metals. The nuclear g-factors are 5.586 for ¹H, −0.758 for ¹⁷O, 1.231 for ¹¹⁵In, 1.344 for ⁶⁹Ga and 0.350 for ⁶⁷Zn, from PySCF's table. An atom's spin is that within its own sphere, so the atoms' spins add up to less than one, and H's small sphere holds only about 37% of a neutral H atom's. The spread is the share of the atoms over which the spin lies, by the participation ratio of their spins' sizes. The pattern's standard deviation is that in field of all the ESR lines together, resolved splittings included, from the couplings of all the cell's In, Ga and H, taken as those isotopes, over all directions, at a g of 2 and in a much greater field. It isn't one line's width, and where one nucleus gives most of it, ESR may see separate lines. In, Ga and Zn count as bonded to O within 2.65, 2.35 and 2.5 Å, and to H within 2.45, 2.2 and 2.25, and H to O within 1.3.", "film's_making": "The film is modelled by 8 cubic, periodic and stoichiometric cells of 174 atoms, with no surface and no hydrogen of their own. A learned potential cooled each from a melt, at 10 K/ps from 1,900 to 700 K, at no pressure. r²SCAN relaxed the cells to zero pressure, though a cube keeps a shear stress of about 1 GPa, and aged them: it put a vacancy (neutral, and +2) or a proton at each O, or a hydride beside each metal atom, relaxed, undid that and relaxed again, and kept any form that was over 0.04 eV lower with no O–O or metal–metal bond. A wider search can still find lower ones. A sputtered or ALD film isn't made so, and its structure may differ.", "known_errors": "Such a form is almost never the stable one, and many sites have none. Of about 2,100, 99% lay over the mean of the two neighbouring charges in HSE06, and a neutral H atom by 1.7 to 3.2 eV. In eight small radicals in r²SCAN, each element's largest principal values were on average within 3% of those of PySCF with all electrons. In another, whose spin lies in a p orbital of O, r²SCAN's isotropic part there was 50% too large, and HSE06's 4%. At a Zn with spin in its d shell, the core's term that is left out can exceed the isotropic coupling. In six defects' cells in r²SCAN, four k-points moved the largest isotropic coupling by at most 3%, though in three the gap closed, so a larger cell, which wasn't tried, might not hold the electron so. LAK's and HSE06's values are at r²SCAN's structure, and would differ at their own. No second code has repeated a film.", "lab_check": "Against the largest principal values at ten nuclei, of interstitial Zn in ZnSe, H in CaF₂, muonium in MgO and the radicals ZnH, GaO and InO, HSE06's median miss was 5%, with eight within 30%, which passes our bars of 15% and three quarters. r²SCAN's was 5%, and LAK's 6%. But the only Ga and In among them, in GaO and InO, were 46 and 68% too small in HSE06, 30 and 44% in r²SCAN, and 10 and 12% in LAK. We found no measured coupling of a vacancy, or in a film.", "series": "Hyperfine couplings: single H atoms in oxygen vacancies in amorphous Ga–Zn oxide (Ga:Zn = 5:1)", "cell": {"name": "cell 1, site 151, from a later search", "atoms_with_no_defect": "Ga60 Zn12 O102", "side_Å": 12.77, "film's_density_g/cm³": 5.2}, "charge": "0", "hydrogen_is": "H on metal", "metals_about_the_vacant_site_in_the_perfect_film": "Ga2Zn2", "atoms_within_4_Å_of_the_defect_or_described_below,_by_their_numbers_in_this_cell,_xyz_in_Å": "the vacant site: -0.44 0.39 0.23; H 173: 0.00 0.00 0.00; Ga 29: -0.42 -0.31 -1.66; Zn 62: 0.75 0.13 1.56; Ga 48: -2.30 0.18 0.66; Zn 69: -0.53 2.55 0.78; O 88: -2.21 -0.04 -1.21; O 143: 0.13 -2.09 -1.45; O 156: 1.17 2.00 1.39; O 99: 1.22 0.52 -2.20; Ga 3: 1.34 -2.37 -0.04; O 141: 1.79 -1.49 1.51; O 92: -0.76 2.76 -1.17; O 157: -2.56 -1.70 0.77; O 154: -1.50 2.26 2.46; Ga 39: 0.74 2.30 -2.16; O 167: 0.29 0.04 3.45; O 87: -3.60 1.50 0.87; O 73: 2.84 -1.60 -1.12; O 146: -1.09 0.04 -3.44; O 129: -0.07 -3.40 1.24; Ga 38: 2.53 -0.70 -2.71; Ga 35: -0.72 1.54 3.93; Ga 54: -1.75 -3.00 1.85; Ga 41: -5.04 2.02 -0.09; Ga 16: -3.51 -2.41 -0.65", "about_this_form": ["In r²SCAN this form's highest filled level lies over the conduction edge or within 0.3 eV of it, so in a larger cell the band may take its electrons."], "electrons": "one more than O²⁻, OH⁻, H⁻ and H₂ need", "spin's_spread": {"r²SCAN": 0.024, "LAK": 0.024, "HSE06": 0.022}, "atom_with_the_most_spin_in_its_sphere": {"r²SCAN": "Ga 48", "LAK": "Ga 48", "HSE06": "Ga 48"}, "nuclei,_which_are_any_H_and_the_atoms_with_the_most_spin_or_contact_density": [{"nucleus": "¹H of atom 173", "neighbours_(and_how_many_O_each_metal_has)": "Ga at 1.74 Å (4 O), Zn at 1.74 Å (3 O); nearest O at 2.52 and 2.54 Å", "spin_in_s,_p_and_d": {"r²SCAN": "0.028 0.002 0.000", "LAK": "0.026 0.002 0.000", "HSE06": "0.026 0.002 0.000"}, "isotropic_coupling_MHz": {"r²SCAN": 112, "LAK": 103, "HSE06": 100}, "principal_values_MHz": {"r²SCAN": [105, 108, 121], "LAK": [96, 100, 113], "HSE06": [93, 97, 111]}}, {"nucleus": "⁶⁹Ga of atom 48", "neighbours": "O at 1.87, 1.88 and 1.91 Å; nearest metal Zn at 2.96 Å", "from_the_defect_Å": 1.92, "in_the_perfect_film": "O at 1.83, 1.87, 1.90, 2.00 and 2.18 Å; nearest metal Zn at 2.88 Å", "moved_from_there_Å": 0.06, "spin_in_s,_p_and_d": {"r²SCAN": "0.196 0.121 0.003", "LAK": "0.202 0.122 0.001", "HSE06": "0.202 0.121 0.006"}, "isotropic_coupling_MHz": {"r²SCAN": 3907, "LAK": 4075, "HSE06": 3997}, "principal_values_MHz": {"r²SCAN": [3836, 3837, 4047], "LAK": [3998, 4000, 4227], "HSE06": [3924, 3925, 4142]}}, {"nucleus": "¹⁷O of atom 154", "neighbours_(and_how_many_O_each_metal_has)": "Ga at 1.81 Å (4 O), Ga at 1.85 Å (5 O), Zn at 1.95 Å (4 O)", "from_the_defect_Å": 3.09, "in_the_perfect_film": "Ga at 1.87 Å (5 O), Ga at 1.88 Å (5 O), Zn at 2.10 Å (5 O), Ga at 2.18 Å (5 O)", "moved_from_there_Å": 0.7, "spin_in_s,_p_and_d": {"r²SCAN": "0.007 0.051 0.000", "LAK": "0.007 0.054 0.000", "HSE06": "0.007 0.048 0.000"}, "isotropic_coupling_MHz": {"r²SCAN": -65.1, "LAK": -67.4, "HSE06": -64.6}, "principal_values_MHz": {"r²SCAN": [-54.5, -54.7, -86.1], "LAK": [-56.8, -57.3, -88.2], "HSE06": [-54.1, -54.7, -85.1]}}, {"nucleus": "¹⁷O of atom 87", "neighbours_(and_how_many_O_each_metal_has)": "Ga at 1.81 Å (4 O), Ga at 1.87 Å (3 O), Ga at 2.12 Å (5 O)", "from_the_defect_Å": 3.41, "in_the_perfect_film": "Ga at 1.79 Å (4 O), Ga at 1.83 Å (5 O), Ga at 2.22 Å (5 O)", "moved_from_there_Å": 0.14, "spin_in_s,_p_and_d": {"r²SCAN": "0.010 0.038 0.000", "LAK": "0.010 0.041 0.000", "HSE06": "0.011 0.037 0.000"}, "isotropic_coupling_MHz": {"r²SCAN": -98, "LAK": -96, "HSE06": -98}, "principal_values_MHz": {"r²SCAN": [-89, -90, -114], "LAK": [-88, -88, -112], "HSE06": [-89, -90, -114]}}, {"nucleus": "⁶⁹Ga of atom 29", "neighbours": "O at 1.86, 1.87, 1.92 and 1.93 Å; H at 1.74 Å; nearest metal Ga at 2.89 Å", "from_the_defect_Å": 1.74, "in_the_perfect_film": "O at 1.87, 1.92, 1.92, 1.93 and 1.94 Å; nearest metal Ga at 2.90 Å", "moved_from_there_Å": 0.15, "spin_in_s,_p_and_d": {"r²SCAN": "0.011 0.015 0.005", "LAK": "0.011 0.015 0.005", "HSE06": "0.011 0.015 0.005"}, "isotropic_coupling_MHz": {"r²SCAN": 226, "LAK": 211, "HSE06": 218}, "principal_values_MHz": {"r²SCAN": [213, 215, 249], "LAK": [199, 200, 235], "HSE06": [206, 208, 241]}}, {"nucleus": "⁶⁹Ga of atom 41", "neighbours": "O at 1.81, 1.82, 1.87 and 1.88 Å; nearest metal Ga at 3.10 Å", "from_the_defect_Å": 4.89, "in_the_perfect_film": "O at 1.79, 1.81, 1.88 and 1.88 Å; nearest metal Ga at 3.09 Å", "moved_from_there_Å": 0.1, "spin_in_s,_p_and_d": {"r²SCAN": "0.009 0.006 0.001", "LAK": "0.008 0.006 0.001", "HSE06": "0.008 0.006 0.001"}, "isotropic_coupling_MHz": {"r²SCAN": 174, "LAK": 158, "HSE06": 150}, "principal_values_MHz": {"r²SCAN": [170, 170, 182], "LAK": [154, 154, 167], "HSE06": [145, 145, 158]}}, {"nucleus": "⁶⁹Ga of atom 16", "neighbours": "O at 1.84, 1.85, 1.88 and 1.90 Å; nearest metal Ga at 3.08 Å", "from_the_defect_Å": 4.25, "in_the_perfect_film": "O at 1.89, 1.92, 1.93, 1.96 and 2.13 Å; nearest metal Ga at 3.00 Å", "moved_from_there_Å": 0.25, "spin_in_s,_p_and_d": {"r²SCAN": "0.006 0.003 0.001", "LAK": "0.005 0.003 0.001", "HSE06": "0.005 0.003 0.001"}, "isotropic_coupling_MHz": {"r²SCAN": 121, "LAK": 110, "HSE06": 99}, "principal_values_MHz": {"r²SCAN": [118, 119, 125], "LAK": [107, 107, 115], "HSE06": [96, 97, 103]}}], "ESR_pattern's_standard_deviation_mT": {"whole": {"r²SCAN": 156.6, "LAK": 163.2, "HSE06": 160.1}, "without_the_nucleus_that_adds_most": {"r²SCAN": 12.7, "LAK": 11.7, "HSE06": 11.5}}, "run_times": ["r²SCAN single point with spin, and hyperfine couplings, in VASP (174 atoms): 2,280 s on 16 vCPUs (AMD EPYC).", "LAK single point with spin, and hyperfine couplings, in VASP (174 atoms): 2,559 s on 16 vCPUs (Intel Xeon).", "HSE06 single point with spin, and hyperfine couplings, in VASP (174 atoms): 5,006 s on 32 vCPUs (Intel Xeon)."]}